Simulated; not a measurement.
{"formula": "Cs2CeInBr6", "space_group": "Pmmn", "property": "orbital make-up of the electronic states", "method": {"name": "r²SCAN+U (U = 1 eV on Ce), with Löwdin's projections of the states", "program": "dft", "known_error": "We haven't tested it with a U on an f shell, and without a U another choice of orbitals often changes a share by 10 to 60% of itself, and typically moves a centre by 0.1 eV, or by 0.3 for an early metal's d and 0.7 for a metal's p."}, "notes": ["The DFT code projects the states on free atoms' orbitals, made orthogonal by Löwdin's method, and our own script averages over energy, so counts and shares are approximate.", "A shell's centre is the mean energy of the middle 80% of its filled states, over all its element's atoms, and its marks are the means around their 10% and 90% points. Its count includes its share of the bonds, so a formally empty shell has one too.", "Energies are from the valence-band top, and states are counted down to −12 eV, or −17 for Cs 5p, Ce 5d, In 5s, In 5p and Br 4p. A shell may have gaps between its marks, so its centre is a mean and needn't be a level. Weight in a distant band can pull a mark far out, and the centre too.", "The U lowers the filled states of the shell that it acts on and raises the empty ones, so these figures depend on its size.", "The shares of the highest filled and the lowest empty state are means over any states that are degenerate with them. Those within 0.3 eV can differ, since a flatter band nearby can outweigh that state.", "The rest of the states lies in shells that aren't named, such as most elements' outer s, or in no orbital, as between the atoms. Most metals' empty p shells aren't projected on, so their neighbours' counts and shares take in part of that weight.", "The empty d shell of Cs isn't projected on, so the other atoms' shares take in part of that weight.", "The d shell of Ce is wide enough to take in part of the neighbours' states, so its weight in the filled states can be too high.", "These states are calculated without spin–orbit coupling, which would split Br 4p, Ce 4f, Cs 5p and In 5p.", "The remaining notes are on the crystal's structure and ground state.", "In our tests on UO₂, CeO₂ and CeF₃, the gap in r²SCAN+U was about 1 to 3 eV too narrow (against the measured gaps in Chen and Kaltsoyannis, J. Phys. Chem. C 126, 11426, 2022; Lukens et al., Chemical Science, 2023; and Itoh et al., Journal of Luminescence, 2009).", "r²SCAN+U can choose the wrong magnetic order, or give one to a crystal that really has none."], "caution": "The crystal's structure or ground state is in some doubt; see the notes after the results.", "structure": {"origin_choice": 2, "cell": {"a": 8.235, "b": 12.038, "c": 9.044}, "sites": [["Cs", "4e", 0.25, 0.5287, 0.2005], ["Ce", "2a", 0.25, 0.25, 0.7835], ["In", "2b", 0.25, 0.75, 0.7154], ["Br", "4e", 0.25, 0.0087, 0.7938], ["Br", "4f", 0.0059, 0.25, 0.0191], ["Br", "4f", 0.5114, 0.25, 0.5712]], "relaxed_in": "r²SCAN+U (U = 1 eV on Ce)", "starting_structure": "a calculated one from the Alexandria database"}, "values": {"filled_shells": {"Cs 5p": {"electrons_per_atom": 6.0, "centre_eV": -8.32, "lower_mark_eV": -8.4, "upper_mark_eV": -8.3}, "Ce 5d": {"electrons_per_atom": 1.7, "centre_eV": null, "lower_mark_eV": null, "upper_mark_eV": -2.1}, "Ce 4f": {"electrons_per_atom": 1.2, "centre_eV": -0.14, "lower_mark_eV": -1.8, "upper_mark_eV": 0.0}, "In 5s": {"electrons_per_atom": 1.9, "centre_eV": -2.49, "lower_mark_eV": -4.6, "upper_mark_eV": -0.5}, "In 5p": {"electrons_per_atom": 0.8, "centre_eV": null, "lower_mark_eV": null, "upper_mark_eV": -2.3}, "Br 4p": {"electrons_per_atom": 5.5, "centre_eV": -2.41, "lower_mark_eV": -3.4, "upper_mark_eV": -1.8}}, "shares_within_0.3_eV_of_the_valence_band_top_percent": {"Ce 4f": 99}, "shares_within_0.3_eV_of_the_conduction_band_bottom_percent": {"Ce 4f": 95, "Br 4p": 3, "In 5p": 1, "the rest": 1}, "shares_of_the_highest_filled_state_percent": {"Ce 4f": 100}, "shares_of_the_lowest_empty_state_percent": {"Ce 4f": 95, "In 5p": 3, "Br 4p": 1, "the rest": 1}, "other_spins_edge_below_the_valence_band_top_eV": 0.24, "other_spins_edge_above_the_conduction_band_bottom_eV": 0.87, "top_and_bottom_have_opposite_spins": false}, "ground_state": {"method": "r²SCAN+U", "program": "dft", "energy_above_hull_meV_per_atom": 40, "magnetic_order": "ferromagnetic", "kind_of_order_is_decided_in_this_method": false}, "notes_on_the_results": {"notes": ["Part of Ce 5d lies far down, among the s bands, which pull its lower mark down to −14.2 eV, and can pull its centre too, which comes out at −4.02 eV, so neither is given as a value.", "Part of In 5p lies far down, among the s bands, which pull its lower mark down to −14.5 eV, and can pull its centre too, which comes out at −4.95 eV, so neither is given as a value.", "The highest energy at which Cs 5p holds most of the states is −8.28 eV, and the next band begins 3.45 eV above that.", "The remaining notes are on the crystal's structure and ground state.", "The magnetic order is undecided, since the lowest states are too close to rank with confidence. The spins lie 8.2 Å or more apart and hardly couple, so they would be paramagnetic at all but the lowest temperatures.", "The electrons with a U may settle in several states, and this is the lowest that a search found in this cell."]}, "run_times": {"this_property": ["r²SCAN+U single point with density of states (20 atoms, 3×3×3 k-mesh, 210-point k-mesh for the density of states, spin-polarised): 3.0 min on 16 vCPUs (Intel Xeon)."]}}